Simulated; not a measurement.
{"formula": "AgAu5Zn3", "space_group": "P6_3/mcm", "property": "electric field gradients and quadrupole couplings", "method": {"name": "r²SCAN", "program": "dft", "known_error": "In our tests on 74 crystals, 83 quadrupole couplings of various elements lay typically 10% from the measured ones, and within 25% four times in five, though small ones can be far off."}, "notes": ["The gradients are for atoms at rest. Vzz is the tensor's principal value of largest size. A coupling is the size of eQVzz/h, for the isotope's tabulated quadrupole moment Q (Stone, IAEA, INDC(NDS)-0833, 2021). A site's number counts its element's sites in the structure's order. The gradients are calculated with harder PAW data than usual, which can change the gradients at elements other than Au by about a tenth.", "Spin–orbit coupling is left out, which can move the gradients at and beside Au. In our tests it moved some heavy elements' by next to nothing, and Bi's in Bi₂Se₃ by over half."], "caution": "Some of these results are doubtful; see the notes after them.", "values": {"sites": {"Ag": {"Vzz_1e21_V_per_m2": -3.27, "asymmetry": 0.0}, "Zn": {"Vzz_1e21_V_per_m2": 3.19, "asymmetry": 0.17, "isotope": "67Zn", "quadrupole_coupling_size_MHz": 9.42, "highest_NQR_line_MHz": 2.81}}}, "structure": {"cell": {"a": 7.786, "c": 5.617}, "sites": [["Ag", "2b", 0, 0, 0], ["Au", "4d", "1/3", "2/3", 0], ["Au", "6g", 0.3278, 0, 0.25], ["Zn", "6g", 0.663, 0, 0.25]], "relaxed_in": "r²SCAN", "starting_structure": "a calculated one from the Alexandria database"}, "ground_state": {"method": "r²SCAN", "program": "dft", "energy_above_hull_meV_per_atom": 18, "magnetic_order": "none"}, "notes_on_the_results": {"notes": ["At Au1, a coarser mesh of k-points changes the gradient by 7%.", "At Au2, a coarser mesh of k-points changes the gradient by 24%.", "By Löwdin's projections, Au1's d orbitals hold 9.78 electrons, and dxy + dx²−y² − (dxz + dyz)/2 − dz² is +0.02, with z along the axis of Vzz; Au2's d orbitals hold 9.79 electrons, and dxy + dx²−y² − (dxz + dyz)/2 − dz² is −0.03, with z along the axis of Vzz. These counts move charge from anions to cations, so they compare only between sites with like neighbours, and to about 0.03 electron. A positive imbalance makes Vzz more positive, but uneven p orbitals, which aren't counted, often outweigh it.", "At Ag and Zn, a coarser mesh of k-points may change the gradient by up to a quarter, or by 0.04 × 10²¹ V/m² where it is small."]}, "run_times": {"this_property": ["r²SCAN single point with electric field gradients, 2 runs (18 atoms, 800 eV cutoff): 78 s (768 k-points) and 79 s (441 k-points) on 16 vCPUs (Intel Xeon).", "r²SCAN single point (18 atoms, 441 k-points): 16 s on 16 vCPUs (Intel Xeon).", "Together these used 46 vCPU-minutes."]}}